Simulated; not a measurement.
{"formula": "Pt7InB2", "space_group": "C222", "property": "relaxed structure and formation energy", "method": {"name": "r²SCAN", "program": "our DFT code", "known_error": "On alloys and other crystals with few anions or none in our tests, it missed measured formation enthalpies by 0.05 eV per atom and volumes by 1.5% on average. Its competing phases and elements may have used any of our builds. Put on one zero, their energies agreed within 0.13 meV per atom in nine of ten, but about one magnetic run in fifty ended in another state."}, "notes": ["A learned potential took the relaxation's first steps, and DFT finished it. No distortion of lower symmetry was looked for, except any that an order of spins or orbitals brings, so the crystal may be unstable against one.", "The values with spin–orbit coupling rest on a further run, with no atom moved. All the others leave it out. In our tests on six compounds, our DFT code and VASP differed by 0.01 eV per atom on average in the coupling's effect on the formation energy.", "The hull is built from a list of measured and predicted phases of these elements, in the same method. Most of those were relaxed by a learned potential and then loosely by DFT, which in a few left the potential's cell as it was.", "In our tests the cohesive energies of 22 transition metals missed by 0.4 eV per atom on average, and a compound carries its elements' errors in proportion.", "The states at the Fermi level are averaged over about 0.1 eV.", "A label such as Pt1 counts that element's sites, in the structure's order.", "Our list of phases has no other structure of this formula, so none was compared."], "structure": {"cell": {"a": 3.951, "b": 18.624, "c": 3.921}, "sites": [["Pt", "2a", 0, 0, 0], ["Pt", "4g", 0, 0.3854, 0], ["Pt", "4h", 0, 0.1144, 0.5], ["Pt", "4k", 0.25, 0.25, 0.7419], ["In", "2c", 0.5, 0, 0.5], ["B", "4g", 0, 0.1649, 0]], "relaxed_in": "r²SCAN", "before_relaxation": {"source": "a guess, made by putting other elements into another crystal's structure, and relaxing or resizing it with learned potentials", "space_group": "C222", "cell": {"a": 3.932, "b": 18.638, "c": 3.942}, "sites": [["Pt", "2a", 0, 0, 0], ["Pt", "4g", 0, 0.3858, 0], ["Pt", "4h", 0, 0.1142, 0.5], ["Pt", "4k", 0.25, 0.25, 0.7414], ["In", "2c", 0.5, 0, 0.5], ["B", "4g", 0, 0.1654, 0]]}}, "values": {"formation_energy_eV_per_atom": -0.363, "energy_above_hull_meV_per_atom": 0, "cohesive_energy_eV_per_atom": 5.82, "band_gap_eV": 0.0, "states_at_fermi_level_per_eV_per_atom": 0.39, "unenhanced_sommerfeld_coefficient_mJ_per_K2_per_mol_of_atoms": 0.93, "density_g_per_cm3": 17.29, "volume_Å3_per_atom": 14.42, "magnetic_order": "none", "formation_energy_with_spin_orbit_eV_per_atom": -0.326, "band_gap_with_spin_orbit_eV": 0.0, "states_at_fermi_level_with_spin_orbit_per_eV_per_atom": 0.41, "dimensions_of_bonding": 3, "is_polar": false, "nearest_neighbours_Å": {"Pt–B": 2.12, "Pt–In": 2.78}, "neighbours": {"Pt1": "4 In at 2.78 Å and 8 Pt (4 at 2.90 and 4 at 2.91 Å)", "Pt2": "2 B at 2.19 Å (129° apart), 8 Pt (4 at 2.78, 2 at 2.89 and 2 at 2.91 Å) and 2 In at 2.90 Å", "Pt3": "2 B at 2.17 Å (129° apart), 8 Pt (4 at 2.78, 2 at 2.87 and 2 at 2.90 Å) and 2 In at 2.91 Å", "Pt4": "2 B at 2.12 Å (123° apart) and 8 Pt at 2.74 to 2.89 Å", "In": "12 Pt (4 at 2.78, 4 at 2.90 and 4 at 2.91 Å) [cuboctahedron]", "B": "6 Pt (2 at 2.12, 2 at 2.17 and 2 at 2.19 Å) [BPt₆ trigonal prism]"}, "shortest_distances_of_other_pairs_Å": {"In–In": 3.92}, "lowest_mixture_of_other_formulas": [{"formula": "Pt6In2B", "space_group": "Fm-3m", "share_of_atoms": 0.45, "formation_energy_eV_per_atom": -0.464, "structure_is_from": "Alexandria"}, {"formula": "Pt3B", "space_group": "P222_1", "share_of_atoms": 0.4, "formation_energy_eV_per_atom": -0.238, "structure_is_by_analogy": true}, {"formula": "Pt2B", "space_group": "Pnnm", "share_of_atoms": 0.15, "formation_energy_eV_per_atom": -0.285, "structure_is_by_analogy": true}], "energy_above_that_mixture_meV_per_atom": -17}, "notes_on_the_results": {"notes": ["The formation energy is relative to fcc Pt, tetragonal In and α-rhombohedral B.", "The relaxed crystal is itself among the listed phases, one built by analogy with a form of Pt₇InSi₂.", "No lower state came from starting with parallel spins."]}, "run_times": {"relaxation_and_ground_state": ["The learned potential PET-MAD, first guess at the structure, which DFT may not use (10 atoms): 15 s on 4 vCPUs (AMD EPYC).", "Our DFT code, r²SCAN single point, 5 runs (10 atoms): from 15 s (60 k-points, spin-polarised) to 36 s (640 k-points) on 4 vCPUs (AMD EPYC), summing to 2.1 min.", "Our DFT code, r²SCAN relaxation, 2 runs (10 atoms): 13 s (256 k-points, 5 steps) and 21 s (640 k-points, 4 steps) on 16 vCPUs (AMD EPYC).", "Our DFT code, r²SCAN single point with band energies (10 atoms, 360 k-points, bands at 270 k-points): 18 s on 16 vCPUs (AMD EPYC).", "Our DFT code, r²SCAN single point with density of states (10 atoms, 160 k-points, 1,280-point k-mesh for the density of states): 15 s on 16 vCPUs (AMD EPYC).", "Our DFT code, r²SCAN+SOC single point with density of states (10 atoms, 160 k-points, 1,280-point k-mesh for the density of states): 41 s on 16 vCPUs (AMD EPYC).", "Together these used 38 vCPU-minutes."]}}